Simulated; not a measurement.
{"step": "Al(CH3CH(CH2)CH3)F* → Al(CH3CH(CH2)CH3)* + F*", "abbreviations": {"CH3CH(CH2)CH3": "isobutyl, C4H9"}, "face": "γ-TiAl(110)", "about": "Part of a network of reactions for the thermal atomic layer deposition of TiAl on itself. The slab was cut from the crystal at rev-vdW-DF2's lattice (a = 2.808, c = 4.064 Å), and is 8.4 Å thick, with its lowest 57% of atoms held and Al outermost. Its indices are those of the usual four-atom cell, whose a is √2 times that one. In rev-vdW-DF2 it had the lowest surface energy, by only 1 to 3%, of 8 endings of 5 low-index faces that aren't polar, each in its smallest cell, at chemical potentials midway between those of the film's equilibria with its two neighbouring solids. In rev-vdW-DF2's tests of this slab with Cl, CO and an adatom, a finer k-mesh than the energies' moved an energy of adsorption by up to 0.02 eV (1.3%), a wider cell (where the site was the same) by 0.02 eV (1.4%), and more held layers by 0.09 eV (6.0%), where the percentages are of those energies' mean size. The film is taken to be this form of the crystal, though it may grow in another, or be amorphous. The clean slab has no moment in rev-vdW-DF2, but r²SCAN+rVV10 has a magnetic state that is 5 meV an atom lower, which isn't used.", "method": "Plane-wave PAW DFT in our DFT code. rev-vdW-DF2 made the structures and vibrations, from starts that learned potentials proposed, and r²SCAN+rVV10, optB88-vdW and RPBE are single points on those structures. optB88-vdW is close kin to rev-vdW-DF2, so their agreement shows little, and RPBE has no dispersion, so it binds large fragments too weakly. A star marks what is adsorbed. Each fragment is alone in its cell on a clean face, where a film that grows is crowded and rough. Energies are electronic, with no zero-point energy unless they say so. The slab is Al48Ti36, with its lowest 48 atoms held, in a cell of 1.37 nm² by 27.5 Å, with a dipole correction. Its k-mesh is 2×2 shifted for structures and 3×3 for energies, which are extrapolated from a Gaussian smearing of 0.2 eV. Each energy had a search for lower electronic states. rev-vdW-DF2's also tested for a magnet, and the other methods have spin only where it found one. Wavenumbers are with the slab held still, so by the reduced mass the stretch of a bond to one of its atoms is too low, by up to about half where that atom is much the lighter. Reactants and products are each at their lowest found, and apart, from runs that aren't among those timed here. Atoms count as bonded within 1.22 times the sum of their covalent radii plus 0.1 Å, and hollows of different stacking aren't told apart.", "search": "The learned potential PET-MAD began 18 scans and 40 guesses with the bonds half made, and refined the lowest, which it also tried at 24 other places. Another learned potential climbed from 32 copies of the lowest tops. DFT tried 4 of the lowest paths, and a lower one may exist. Moves between sites and conformers are taken to be faster than the step. One calculator jumped between all these structures, which is the likely cause of any warning on its trajectory's energy.", "known_errors": ["Against 15 barriers of small molecules on Ru, Rh, Ir and NiAl, derived from measurements (three are those of functionals that match molecular beams, one of them RPBE), the mean absolute error was 0.41 eV (46% of the mean size) in rev-vdW-DF2, 0.50 (55%) in r²SCAN+rVV10, 0.35 (39%) in optB88-vdW and 0.16 (18%) in RPBE. On average rev-vdW-DF2 put the 7 from the gas 0.56 eV (77%) too low, the 5 splittings on the surface 0.29 eV (31%) too low and the 3 recombinations 0.28 eV (22%) too high. In rev-vdW-DF2, 29 differences between them of over 0.2 eV (0.87 on average) were 58% off, and 86% had the right sign. So rev-vdW-DF2 missed our pass mark (0.2 eV and 25%, with differences under 50% off and 85% right in sign). RPBE met it. Trends between faces are barely tested. No measured case had a halogen, a precursor or a large ligand, or was on Mo or a silicide.", "In all 26 whole reactions that were checked against tabulated enthalpies (of metal halides, carbonyls and RuO₄), all four methods put the way from the gaseous precursor to the film too far uphill, by a mean 1.6 to 1.9 eV a molecule (47% to 57% of the mean size). Their spread doesn't show this error, and how it's shared among the steps is unknown.", "A random 162 steps were searched again on PET-MAD alone, about three times as hard and from another seed. In rev-vdW-DF2 its top was over 0.1 eV lower (about 14% of a typical barrier) in 24, and that much higher in 11. Only 10 of the lower ones were converged saddles that lead to the products, and those were at most 0.5 eV lower.", "As a test of the program alone, VASP made r²SCAN+rVV10 single points on the same structures for 1099 steps of smaller fragments without spin. Its barriers differed from our DFT code's by a mean 0.004 eV (0.6% of their mean size), and by at most 0.03."], "outcome": "The top is a saddle that was converged on DFT's forces, with a negative curvature along its mode. DFT relaxations from its two sides gave the structures before and after it. Those could stop at 0.05 eV/Å, so either may be a shelf and no true minimum.", "top_above_the_reactants_eV": {"rev-vdW-DF2": 0.41, "r²SCAN+rVV10": 0.5, "optB88-vdW": 0.39, "RPBE": 0.32, "range": "0.18 eV, 44% of their mean size (0.11 eV without RPBE)"}, "reaction_energy_eV": {"rev-vdW-DF2": 0.31, "r²SCAN+rVV10": 0.36, "optB88-vdW": 0.32, "RPBE": 0.31, "range": "0.05 eV, 15% of their mean size (0.05 eV without RPBE)", "signs": "agree"}, "rates": {"about": "By transition-state theory, at kT/h over the highest in free energy of the top and the two sides, with no tunnelling, diffusion or count of equivalent paths. Where two fragments meet, a constant is per site, and is to be multiplied by both coverages. The adsorbate's atoms vibrate harmonically on a rigid slab, with imaginary modes and those under 50 cm⁻¹ raised to that, which understates the entropy of what is loosely bound.", "°C": [200, 300, 400], "forward": {"rev-vdW-DF2_zero_point_change_to_the_top_eV": 0.0, "rev-vdW-DF2_prefactor_over_the_top_at_300_°C_per_s": "6.6e+12", "log10_rate_constant_per_s": {"rev-vdW-DF2": [8.5, 9.2, 9.8], "r²SCAN+rVV10": [7.5, 8.5, 9.1], "optB88-vdW": [8.6, 9.4, 9.9], "RPBE": [9.4, 10.0, 10.5], "range": [1.9, 1.5, 1.4], "range_without_RPBE": [1.1, 0.9, 0.8]}}, "backward": {"rev-vdW-DF2_zero_point_change_to_the_top_eV": 0.0, "rev-vdW-DF2_prefactor_over_the_top_at_300_°C_per_s": "4.2e+12", "log10_rate_constant_per_s": {"rev-vdW-DF2": [11.5, 11.7, 11.9], "r²SCAN+rVV10": [11.1, 11.4, 11.6], "optB88-vdW": [11.8, 11.9, 12.1], "RPBE": [12.5, 12.6, 12.6], "range": [1.4, 1.2, 1.0], "range_without_RPBE": [0.7, 0.5, 0.5]}}}, "in_rev-vdW-DF2": {"apart": {"Al(CH3CH(CH2)CH3)F*": "Al to 4 Al and 1 Ti; F to 1 Al", "Al(CH3CH(CH2)CH3)*": "Al to 4 Al and 1 Ti", "F*": "F to 2 Al"}, "along_the_path": {"before": {"eV_against_the_top_on_the_structures_mesh": -0.38, "parting_Al1–F15_Å": 1.9, "bonded": "Al to 4 Al and 1 Ti; F to 1 Al"}, "top": {"eV_against_the_top_on_the_structures_mesh": 0.0, "parting_Al1–F15_Å": 3.67, "bonded": "Al to 2 Al and 2 Ti; F to 1 Al"}, "after": {"eV_against_the_top_on_the_structures_mesh": -0.1, "parting_Al1–F15_Å": 4.7, "bonded": "Al to 4 Al and 1 Ti; F to 1 Al"}}, "at_the_top": {"bonds_to_the_slab_Å": {"Al1–Al(s)": [2.59, 2.6], "Al1–Ti(s)": [2.82, 2.89], "F15–Al(s)": [1.7]}, "own_bonds_Å": {"Al1–C2": 1.99, "C2–C5": 1.54, "C5–C7": 1.53, "C5–C11": 1.53}, "bader_charge_e": "not given, as its basins were doubtful", "work_function_eV": {"clean": 4.29, "with_it": 4.45}, "d_band_centre_of_the_bonded_atoms_when_clean_eV": 1.13, "largest_move_of_a_slab_atom_Å": 0.33, "wavenumbers_cm-1": "47i 33 38 59 92 97 106 112 199 238 257 268 342 362 479 545 576 647 788 895 940 946 999 1003 1146 1161 1180 1283 1312 1346 1361 1385 1424 1433 1440 1450 2870 2885 2901 2909 2951 2967 2972 3000 3012", "structure_Å": "Al1 0.00 0.00 1.22; C2 -0.05 -0.17 3.20; H3 0.13 -1.24 3.37; H4 -1.09 0.04 3.52; C5 0.93 0.67 4.03; H6 0.76 0.41 5.10; C7 2.39 0.34 3.71; H8 3.08 0.86 4.39; H9 2.58 -0.74 3.77; H10 2.64 0.66 2.68; C11 0.66 2.17 3.88; H12 -0.38 2.42 4.15; H13 1.33 2.77 4.51; H14 0.82 2.49 2.83; F15 2.11 -2.89 2.02; Ti(s) 0.08 -1.48 -1.26; Ti(s) -0.02 1.27 -1.30; Al(s) 2.25 -0.06 -0.06; Al(s) -2.27 -0.13 -0.03; Al(s) 2.10 -2.90 0.31"}}, "run_times": ["a search for a fragment's poses with the learned potential PET-MAD (99 atoms): 897 s on 16 vCPUs (AMD EPYC).", "a search for a step's saddles with the learned potential PET-MAD (99 atoms): 2,275 s on 16 vCPUs (AMD EPYC).", "rev-vdW-DF2 search for a saddle and its ends in our DFT code, with the learned potential PET-MAD choosing the steps, 2 runs (99 atoms): 1,054 to 1,237 s each on 16 vCPUs (Intel Xeon).", "rev-vdW-DF2 relaxation of a slab in our DFT code (84 atoms): 24 s on 16 vCPUs (AMD EPYC).", "rev-vdW-DF2 single point on a slab in our DFT code, with a search for lower electronic states, 3 runs (84 to 99 atoms): 22 to 315 s each on 16 vCPUs (AMD EPYC).", "r²SCAN+rVV10 single point on a slab in our DFT code, with a search for lower electronic states, 2 runs (84 to 99 atoms): 122 to 244 s each on 16 vCPUs (AMD EPYC).", "optB88-vdW single point on a slab in our DFT code, with a search for lower electronic states, 2 runs (84 to 99 atoms): 37 to 45 s each on 16 vCPUs (AMD EPYC).", "RPBE single point on a slab in our DFT code, with a search for lower electronic states, 2 runs (84 to 99 atoms): 27 to 47 s each on 16 vCPUs (AMD EPYC).", "searches for saddles and their ends with a learned potential, and not DFT (99 atoms): 28 s on one shared H100.", "rev-vdW-DF2 force constants of an adsorbate by finite differences in our DFT code, 3 runs (99 atoms): 471 to 687 s each on 16 vCPUs (AMD EPYC)."]}